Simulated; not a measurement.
{"formula": "MnFeRuGe", "space_group": "F-43m", "property": "relaxed structure and formation energy", "method": {"name": "r²SCAN", "program": "dft", "known_error": "On magnetic metals in our tests, it missed measured formation enthalpies by 0.08 eV per atom and volumes by 2% on average. Its competing phases and elements may have used any of our builds. Put on one zero, their energies agreed within 0.13 meV per atom in nine of ten, but about one magnetic run in fifty ended in another state."}, "notes": ["A learned potential took the relaxation's first steps, and DFT finished it. No distortion of lower symmetry was looked for, except any that an order of spins or orbitals brings, so the crystal may be unstable against one.", "The hull is built from a list of measured and predicted phases of these elements, in the same method. Most of those were relaxed by a learned potential and then loosely by DFT, which in a few left the potential's cell as it was.", "In our tests the cohesive energies of 22 transition metals missed by 0.4 eV per atom on average, and a compound carries its elements' errors in proportion.", "The states at the Fermi level are averaged over about 0.1 eV.", "Our list of phases has no other structure of this formula, so none was compared.", "r²SCAN puts the magnetic metals Cr, Fe and Co too low in energy beside many of their compounds, so one that has been made can seem unstable, most of all where that element is among its competing phases. In our tests, the formation energies of CoSb, Co₂P, Zr₂Co, HfCo₂, FeGe, FeSi and Cr₃Si lay about 0.1 to 0.2 eV per atom above measured ones, but those of Pt's alloys with Cr or Fe (CrPt₃, FePt, FePt₃ and Fe₃Pt) lay about as far below.", "r²SCAN can give a metal moments that are too large, or that the real one lacks, and can choose the wrong order."], "caution": "Some of these results are doubtful; see the notes after them.", "values": {"formation_energy_eV_per_atom": -0.145, "energy_above_hull_meV_per_atom": 92, "cohesive_energy_eV_per_atom": 4.66, "band_gap_eV": 0.0, "states_at_fermi_level_per_eV_per_atom": 0.58, "unenhanced_sommerfeld_coefficient_mJ_per_K2_per_mol_of_atoms": 1.37, "density_g_per_cm3": 9.24, "volume_Å3_per_atom": 12.78, "magnetic_order": "antiferromagnetic", "kind_of_order_is_decided_in_this_method": true, "net_moment_μB_per_formula_unit": 0.0, "dimensions_of_bonding": 3, "is_polar": false, "nearest_neighbours_Å": {"Fe–Ge": 2.55, "Mn–Fe": 2.55, "Mn–Ru": 2.55}, "neighbours": {"Mn": "4 Fe at 2.55 Å, 4 Ru at 2.55 Å and 6 Ge at 2.95 Å", "Fe": "4 Ge at 2.55 Å, 4 Mn at 2.55 Å and 6 Ru at 2.95 Å", "Ru": "4 Mn at 2.55 Å, 4 Ge at 2.55 Å and 6 Fe at 2.95 Å", "Ge": "4 Fe at 2.55 Å, 4 Ru at 2.55 Å and 6 Mn at 2.95 Å"}, "lowest_mixture_of_other_formulas": [{"formula": "Ru2MnGe", "space_group": "Fm-3m", "share_of_atoms": 0.5, "formation_energy_eV_per_atom": -0.352, "structure_is_from": "the Materials Project"}, {"formula": "MnFeGe", "space_group": "Pnma", "share_of_atoms": 0.29, "formation_energy_eV_per_atom": -0.157, "structure_is_by_analogy": true}, {"formula": "Fe9Ge", "space_group": "C2/m", "share_of_atoms": 0.171, "formation_energy_eV_per_atom": -0.05, "structure_is_by_analogy": true}, {"formula": "Mn5Ge2", "space_group": "Ibam", "share_of_atoms": 0.04, "formation_energy_eV_per_atom": -0.169, "structure_is_from": "the Materials Project"}], "energy_above_that_mixture_meV_per_atom": 92}, "structure": {"cell": {"a": 5.892}, "sites": [["Mn", "4a", 0, 0, 0], ["Fe", "4c", 0.25, 0.25, 0.25], ["Ru", "4d", 0.75, 0.75, 0.75], ["Ge", "4b", 0.5, 0.5, 0.5]], "relaxed_in": "r²SCAN", "before_relaxation": {"source": "a calculated one from the Open Quantum Materials Database", "space_group": "F-43m", "cell": {"a": 5.864}, "sites": [["Mn", "4a", 0, 0, 0], ["Fe", "4c", 0.25, 0.25, 0.25], ["Ru", "4d", 0.75, 0.75, 0.75], ["Ge", "4b", 0.5, 0.5, 0.5]]}}, "notes_on_the_results": {"notes": ["The formation energy is relative to antiferromagnetic δ-Mn (lower in r²SCAN than its usual form), ferromagnetic bcc Fe, hcp Ru and diamond Ge.", "In its magnetic order, a distortion strains the crystal by up to 1.3% and shifts atoms by up to 0.04 Å, which is averaged out in the structure that is given."]}, "run_times": {"relaxation_and_ground_state": ["The learned potential PET-OMat, first guess at the structure, which DFT may not use (4 atoms): 6 s on 4 vCPUs (AMD EPYC).", "r²SCAN single point, 18 runs: from 3 s (4 atoms, 9×9×9 k-mesh, light settings) to 44 s (8 atoms, 864 k-points, spin-polarised) on 4 vCPUs (AMD EPYC), summing to 5.4 min.", "r²SCAN single point, 2 runs (16 atoms, spin-polarised, light settings): 27 s (216 k-points) and 55 s (256 k-points) on 16 vCPUs (AMD EPYC).", "r²SCAN relaxation, 3 runs (4 atoms, 9×9×9 k-mesh, spin-polarised): from 12 s to 14 s (both of those: 5 steps) on 4 vCPUs (AMD EPYC), summing to 38 s.", "r²SCAN relaxation, 6 runs (spin-polarised): from 11 s (8 atoms, 392 k-points, 2 steps) to 23 s (8 atoms, 392 k-points, 11 steps) on 16 vCPUs (AMD EPYC), summing to 90 s.", "r²SCAN single point, 2 runs (4 atoms, 8×8×8 k-mesh, spin-polarised, light settings): 11 to 13 s each on 4 vCPUs (AMD EPYC).", "r²SCAN single point with band energies (8 atoms, 864 k-points, bands at 213 k-points, spin-polarised): 24 s on 16 vCPUs (AMD EPYC).", "Together these used 78 vCPU-minutes."]}}